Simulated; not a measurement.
{"formula": "MgV2O6", "space_group": "C2/m", "property": "cell", "units": {"volume": "Å³ per atom", "a": "Å", "b": "Å", "c": "Å", "β": "degrees"}, "notes": ["The measured volume is a single paper's, mostly at room temperature, and other papers' can differ from it by 1 or 2%.", "A calculated cell leaves out zero-point and thermal expansion, unless its method names them.", "The starting structure is a measured one from the Crystallography Open Database, with 9 atoms in the primitive cell.", "The ground states with a U are in PBE+U (U = 2.4 eV on V).", "A method without structure_from relaxed the crystal itself. Its time sums all of its runs on this crystal, with any search of magnetic orders. A method with structure_from starts from that ground state, whose runs its time leaves out, and so does one with relaxed_again_from, which then relaxes the crystal by its own method. Runs on elements and free atoms, which many crystals share, are mostly left out too. Machines differ, so like runs' times can differ severalfold. K-points are counted before symmetry."], "caution": "Some of these results are doubtful; see the notes after them.", "calculated": {"learned potentials": [{"method": "PET-OMATPES (a learned potential that was trained on r²SCAN), at its own relaxed structure and not DFT's", "program": "UPET 0.3.1; MACE 0.3.16; ASE 3.30", "calculation": "a look by learned potentials", "values": {"volume": 12.95}, "vCPU_hours": 1.1, "longest_run": "The learned potentials MACE-MPA-0, PET-MAD, PET-OMat and PET-OMATPES, relaxation in each (9 atoms): 80 s on 4 vCPUs (AMD EPYC)"}], "the local density approximation": [{"method": "LDA", "program": "our DFT code", "values": {"volume": 10.47, "a": 9.139, "b": 3.45, "c": 6.548, "β": 114.11}, "vCPU_hours": 0.063, "longest_run": "Our DFT code, LDA relaxation (9 atoms, 80 k-points, 16 steps): 13 s on 4 vCPUs (AMD EPYC)"}], "GGAs": [{"method": "AM05", "program": "VASP 6.6.1", "caution": "Some of these results are doubtful; see the notes after them.", "values": {"volume": 13.47, "a": 10.046, "b": 3.482, "c": 6.996, "β": 97.83}}, {"method": "BLYP", "program": "our DFT code", "caution": "Some of these results are doubtful; see the notes after them.", "values": {"volume": 23.98, "a": 10.356, "b": 3.156, "c": 13.769, "β": 106.44}, "vCPU_hours": 0.14, "longest_run": "Our DFT code, BLYP relaxation (9 atoms, 64 k-points, 19 steps): 30 s on 4 vCPUs (AMD EPYC)"}, {"method": "PBE", "program": "VASP 6.6.1", "caution": "Some of these results are doubtful; see the notes after them.", "values": {"volume": 13.74, "a": 10.106, "b": 3.474, "c": 7.092, "β": 96.61}}, {"method": "PBE", "program": "our DFT code", "caution": "Some of these results are doubtful; see the notes after them.", "values": {"volume": 13.75, "a": 10.122, "b": 3.474, "c": 7.085, "β": 96.49}, "vCPU_hours": 0.062, "longest_run": "Our DFT code, PBE relaxation (9 atoms, 72 k-points, 13 steps): 10 s on 4 vCPUs (AMD EPYC)"}, {"method": "PBEsol", "program": "our DFT code", "values": {"volume": 11.02, "a": 9.277, "b": 3.461, "c": 6.706, "β": 112.92}, "vCPU_hours": 0.078, "longest_run": "Our DFT code, PBEsol relaxation (9 atoms, 80 k-points, 11 steps): 9 s on 4 vCPUs (AMD EPYC)"}, {"method": "PBEsol", "program": "VASP 6.6.1", "values": {"volume": 11.01, "a": 9.277, "b": 3.462, "c": 6.702, "β": 113}}, {"method": "revPBE", "program": "our DFT code", "caution": "Some of these results are doubtful; see the notes after them.", "values": {"volume": 17.91, "a": 10.401, "b": 3.149, "c": 10.342, "β": 107.84}, "vCPU_hours": 0.11, "longest_run": "Our DFT code, revPBE relaxation (9 atoms, 80 k-points, 8 steps): 14 s on 4 vCPUs (AMD EPYC)"}, {"method": "RPBE", "program": "our DFT code", "caution": "Some of these results are doubtful; see the notes after them.", "values": {"volume": 16.88, "a": 10.421, "b": 3.158, "c": 9.754, "β": 108.83}, "vCPU_hours": 0.1, "longest_run": "Our DFT code, RPBE relaxation (9 atoms, 72 k-points, 15 steps): 12 s on 4 vCPUs (AMD EPYC)"}], "GGAs with dispersion forces": [{"method": "BEEF-vdW", "program": "VASP 6.6.1", "caution": "Some of these results are doubtful; see the notes after them.", "values": {"volume": 14.28, "a": 10.361, "b": 3.153, "c": 8.495, "β": 112.15}}, {"method": "optB86b-vdW", "program": "VASP 6.6.1", "values": {"volume": 11.15, "a": 9.328, "b": 3.466, "c": 6.737, "β": 112.91}}, {"method": "optB88-vdW", "program": "VASP 6.6.1", "values": {"volume": 11.33, "a": 9.391, "b": 3.456, "c": 6.796, "β": 112.35}}, {"method": "PBE+D3", "program": "our DFT code", "values": {"volume": 11.4, "a": 9.402, "b": 3.432, "c": 6.838, "β": 111.57}, "vCPU_hours": 0.066, "longest_run": "Our DFT code, PBE+D3 relaxation (9 atoms, 80 k-points, 15 steps): 13 s on 4 vCPUs (AMD EPYC)"}, {"method": "rev-vdW-DF2", "program": "VASP 6.6.1", "values": {"volume": 11.26, "a": 9.363, "b": 3.461, "c": 6.773, "β": 112.51}}, {"method": "revPBE+D3", "program": "our DFT code", "values": {"volume": 11.29, "a": 9.386, "b": 3.433, "c": 6.812, "β": 112.23}, "vCPU_hours": 0.072, "longest_run": "Our DFT code, revPBE+D3 relaxation (9 atoms, 80 k-points, 14 steps): 13 s on 4 vCPUs (AMD EPYC)"}, {"method": "rVV10", "program": "VASP 6.6.1", "values": {"volume": 11.54, "a": 9.472, "b": 3.456, "c": 6.858, "β": 112.24}}, {"method": "vdW-DF-cx", "program": "VASP 6.6.1", "values": {"volume": 11.02, "a": 9.283, "b": 3.476, "c": 6.696, "β": 113.34}}, {"method": "vdW-DF2", "program": "VASP 6.6.1", "caution": "Some of these results are doubtful; see the notes after them.", "values": {"volume": 13.62, "a": 10.382, "b": 3.193, "c": 8.013, "β": 112.61}}, {"method": "vdW-DF3-opt2", "program": "VASP 6.6.1", "values": {"volume": 11.1, "a": 9.319, "b": 3.465, "c": 6.723, "β": 113.02}}], "meta-GGAs": [{"method": "LAK", "program": "VASP 6.6.1", "values": {"volume": 11.58, "a": 9.44, "b": 3.423, "c": 6.895, "β": 110.66}}, {"method": "MS2", "program": "VASP 6.6.1", "values": {"volume": 11.15, "a": 9.297, "b": 3.454, "c": 6.746, "β": 112.07}}, {"method": "revTPSS", "program": "VASP 6.6.1", "values": {"volume": 11.08, "a": 9.288, "b": 3.496, "c": 6.698, "β": 113.46}}, {"method": "r²SCAN", "program": "our DFT code", "values": {"volume": 11.24, "a": 9.327, "b": 3.439, "c": 6.784, "β": 111.58}, "vCPU_hours": 0.1, "longest_run": "Our DFT code, r²SCAN single point with band energies (9 atoms, 108 k-points, bands at 180 k-points): 12 s on 4 vCPUs (AMD EPYC)"}, {"method": "r²SCAN", "program": "VASP 6.6.1", "values": {"volume": 11.21, "a": 9.324, "b": 3.437, "c": 6.777, "β": 111.66}}, {"method": "r²SCAN", "program": "ABINIT 10.8.3", "values": {"volume": 11.17, "a": 9.322, "b": 3.459, "c": 6.748, "β": 112.44}}, {"method": "r²SCAN+D3", "program": "our DFT code", "values": {"volume": 10.92, "a": 9.252, "b": 3.45, "c": 6.682, "β": 112.9}, "vCPU_hours": 0.088, "longest_run": "Our DFT code, r²SCAN+D3 relaxation (9 atoms, 80 k-points, 16 steps): 16 s on 4 vCPUs (AMD EPYC)"}, {"method": "r²SCAN+D4", "program": "our DFT code", "values": {"volume": 11.0, "a": 9.271, "b": 3.445, "c": 6.711, "β": 112.49}, "vCPU_hours": 0.091, "longest_run": "Our DFT code, r²SCAN+D4 relaxation (9 atoms, 80 k-points, 16 steps): 18 s on 4 vCPUs (AMD EPYC)"}, {"method": "r²SCAN+rVV10", "program": "our DFT code", "values": {"volume": 10.89, "a": 9.247, "b": 3.454, "c": 6.672, "β": 113.09}, "vCPU_hours": 0.072, "longest_run": "Our DFT code, r²SCAN+rVV10 relaxation (9 atoms, 80 k-points, 15 steps): 13 s on 4 vCPUs (AMD EPYC 9R45)"}, {"method": "SCAN", "program": "VASP 6.6.1", "values": {"volume": 11.02, "a": 9.272, "b": 3.442, "c": 6.717, "β": 112.28}}], "functionals with a Hubbard U": [{"method": "PBE+U", "program": "our DFT code", "caution": "Some of these results are doubtful; see the notes after them.", "values": {"volume": 13.78, "a": 10.118, "b": 3.509, "c": 7.046, "β": 97.45}, "vCPU_hours": 0.084, "longest_run": "Our DFT code, PBE+U relaxation (9 atoms, 80 k-points, 10 steps): 12 s on 4 vCPUs (AMD EPYC)"}], "hybrid functionals": [{"method": "B3LYP", "program": "our DFT code", "caution": "Some of these results are doubtful; see the notes after them.", "values": {"volume": 13.6, "a": 10.067, "b": 3.514, "c": 6.986, "β": 97.82}, "vCPU_hours": 0.37, "longest_run": "Our DFT code, B3LYP relaxation (9 atoms, 30 k-points, 12 steps): 31 s on 16 vCPUs (Intel Xeon)"}, {"method": "HSE06", "program": "our DFT code", "caution": "Some of these results are doubtful; see the notes after them.", "values": {"volume": 13.24, "a": 9.939, "b": 3.499, "c": 6.932, "β": 98.66}, "vCPU_hours": 0.38, "longest_run": "Our DFT code, HSE06 relaxation (9 atoms, 30 k-points, 13 steps): 32 s on 16 vCPUs (Intel Xeon)"}, {"method": "HSE06+D3", "program": "our DFT code", "values": {"volume": 10.9, "a": 9.185, "b": 3.433, "c": 6.684, "β": 111.44}, "vCPU_hours": 0.2, "longest_run": "Our DFT code, HSE06+D3 relaxation (9 atoms, 60 k-points, 8 steps): 14 s on 16 vCPUs (AMD EPYC 9R45)"}, {"method": "HSEsol", "program": "our DFT code", "caution": "Some of these results are doubtful; see the notes after them.", "values": {"volume": 12.76, "a": 9.739, "b": 3.481, "c": 6.876, "β": 99.7}, "vCPU_hours": 3.8, "longest_run": "Our DFT code, HSEsol relaxation (9 atoms, 30 k-points, 33 steps): 13 min on 16 vCPUs (Intel Xeon)"}, {"method": "PBE0", "program": "our DFT code", "caution": "Some of these results are doubtful; see the notes after them.", "values": {"volume": 13.22, "a": 9.932, "b": 3.497, "c": 6.933, "β": 98.64}, "vCPU_hours": 0.29, "longest_run": "Our DFT code, PBE0 relaxation (9 atoms, 30 k-points, 13 steps): 23 s on 16 vCPUs (AMD EPYC)"}, {"method": "r²SCAN0", "program": "our DFT code", "values": {"volume": 11.23, "a": 9.242, "b": 3.436, "c": 6.762, "β": 109.73}, "vCPU_hours": 0.22, "longest_run": "Our DFT code, r²SCAN0 relaxation (9 atoms, 30 k-points, 9 steps): 18 s on 16 vCPUs (AMD EPYC)"}, {"method": "r²SCANh", "program": "our DFT code", "values": {"volume": 11.24, "a": 9.293, "b": 3.434, "c": 6.78, "β": 110.82}, "vCPU_hours": 0.22, "longest_run": "Our DFT code, r²SCANh relaxation (9 atoms, 30 k-points, 8 steps): 18 s on 16 vCPUs (Intel Xeon)"}]}, "without_a_value": [{"methods": ["r²SCAN-L in VASP"], "why": "Our set-up doesn't run it."}, {"methods": ["OFR2 in VASP"], "why": "Our set-up doesn't run it."}], "notes_on_the_results": {"notes_on_several_methods": [{"methods": ["AM05", "BLYP", "PBE", "revPBE", "RPBE", "BEEF-vdW", "vdW-DF2", "PBE+U", "B3LYP", "HSE06", "HSEsol", "PBE0"], "note": "Its relaxation moved far from the starting structure, so its bonding may differ from the real crystal's."}]}}